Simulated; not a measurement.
{"formula": "La8CoNiRh2", "space_group": "Cmmm", "property": "Bader charges", "method": {"name": "r²SCAN, with Bader's analysis of the density", "program": "our DFT code", "known_error": "In our tests on over 100 crystals, our DFT code's and VASP's mean charges of an element differed by 0.01 e in the median, and by about 0.3 e at most, in perchlorates, where our DFT code's match a calculation with all the electrons."}, "notes": ["Sites are numbered by element in the order of the structure's list, and are given only where an element's atoms differ by 0.05 e or more.", "A Bader charge is not an oxidation state: in a salt it's usually smaller, and in an alloy it also counts how the atoms share the space.", "Our own script averages the atoms' charges, and gives any maximum of the density on a bond between two like atoms of a non-metal or metalloid to those atoms.", "Electrons between the atoms, as in an electride, count as an atom's unless the density has a maximum there.", "The remaining notes are on the crystal's structure and ground state.", "r²SCAN puts the magnetic metals Cr, Fe and Co too low in energy beside many of their compounds, so one that has been made can seem unstable, most of all where that element is among its competing phases."], "structure": {"cell": {"a": 9.486, "b": 9.805, "c": 8.366}, "sites": [["La", "4i", 0, 0.3069, 0], ["La", "4j", 0, 0.3094, 0.5], ["La", "8o", 0.1844, 0, 0.243], ["Co", "2a", 0, 0, 0], ["Ni", "2d", 0, 0, 0.5], ["Rh", "4l", 0, 0.5, 0.2506]], "relaxed_in": "r²SCAN", "starting_structure": "a calculated one from the Alexandria database"}, "values": {"mean_charges_e": {"La": 0.95, "Co": -1.82, "Ni": -1.77, "Rh": -2.02}, "charges_of_unlike_sites_e": {"La1": 0.99, "La2": 1.02, "La3": 0.9}, "mean_basin_volumes_Å3": {"La": 32.2, "Co": 29.5, "Ni": 31.2, "Rh": 35.4}}, "ground_state": {"method": "r²SCAN", "program": "our DFT code", "energy_above_hull_meV_per_atom": 66, "magnetic_order": "none"}, "notes_on_the_results": {"notes": ["The remaining notes are on the crystal's structure and ground state.", "The crystal's relaxation began in space group P2/m with 12 atoms in the primitive cell, and ended within 0.03 Å of the higher symmetry of space group Cmmm."]}, "run_times": {"this_property": ["Our DFT code, r²SCAN single point with Bader charges (12 atoms, 240 k-points): 29 s on 16 vCPUs (Intel Xeon)."]}}